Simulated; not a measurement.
{"formula": "Pb5H2Cl12", "space_group": "P-1", "property": "relaxed structure and formation energy", "method": {"name": "r²SCAN+rVV10", "program": "dft"}, "notes": ["A learned potential took the relaxation's first steps, and DFT finished it. No distortion of lower symmetry was looked for, except any that an order of spins or orbitals brings, so the crystal may be unstable against one.", "The values with spin–orbit coupling rest on a further run, with no atom moved. All the others leave it out. In our tests on four compounds of Pb, formation energies lay 0.12 eV per atom below measured enthalpies on average without the coupling, and 0.03 below with it.", "The hull is built from a list of measured and predicted phases of these elements, in the same method. Most of those were relaxed by a learned potential and then loosely by DFT, which in a few left the potential's cell as it was.", "Without spin–orbit coupling, which lowers free atoms of Tl, Pb, Bi and Po, the cohesive energy is too high.", "A label such as Pb1 counts that element's sites, in the structure's order.", "The formation energy is relative to fcc Pb, H₂ molecules and Cl₂ molecules.", "Our list of phases has no other structure of this formula, so none was compared.", "Without spin–orbit coupling, the gap in r²SCAN+rVV10 of a halide of Tl or Pb is typically about 10% too narrow.", "With spin–orbit coupling a gap in r²SCAN+rVV10 is usually too narrow, so it needn't be nearer the real one than the gap without."], "caution": "Some of these results are doubtful; see the notes after them.", "values": {"formation_energy_eV_per_atom": -1.224, "energy_above_hull_meV_per_atom": 65, "cohesive_energy_eV_per_atom": 3.11, "band_gap_eV": 3.84, "gap_is_direct": false, "least_direct_gap_eV": 3.97, "density_g_per_cm3": 4.9, "volume_Å3_per_atom": 26.12, "magnetic_order": "none", "formation_energy_with_spin_orbit_eV_per_atom": -1.139, "band_gap_with_spin_orbit_eV": 3.21, "least_direct_gap_with_spin_orbit_eV": 3.31, "dimensions_of_bonding": 3, "is_polar": false, "nearest_neighbours_Å": {"H–Cl": 1.33, "Pb–Cl": 2.79}, "neighbours": {"Pb1": "8 Cl at 2.96 to 3.20 Å [PbCl₈ cube]", "Pb2 and Pb3": "7 Cl at 2.79 to 3.20 Å", "H": "1 Cl at 1.33 Å, facing 1 Cl at 2.03 Å (Cl–H···Cl 175°)", "Cl1": "1 H at 1.33 Å and 1 Pb at 2.97 Å", "Cl2": "4 Pb at 2.88 to 3.09 Å", "Cl3": "3 Pb (1 at 2.79, 1 at 2.90 and 1 at 3.07 Å)", "Cl4": "4 Pb at 2.96 to 3.20 Å", "Cl5": "1 H at 2.03 Å (bonded to another atom) and 3 Pb (1 at 2.96, 1 at 2.98 and 1 at 3.04 Å)", "Cl6": "3 Pb (1 at 2.80, 1 at 2.87 and 1 at 3.20 Å)"}, "lowest_mixture_of_other_formulas": [{"formula": "PbCl2", "space_group": "Pnma", "share_of_atoms": 0.789, "formation_energy_eV_per_atom": -1.464, "structure_is_from": "the Materials Project"}, {"formula": "HCl", "space_group": "Cmc2_1", "share_of_atoms": 0.21, "formation_energy_eV_per_atom": -0.632, "structure_is_from": "the Materials Project"}], "energy_above_that_mixture_meV_per_atom": 65}, "structure": {"cell": {"a": 7.081, "b": 8.681, "c": 9.118, "alpha": 101.28, "beta": 99.69, "gamma": 110.8}, "sites": [["Pb", "1a", 0, 0, 0], ["Pb", "2i", 0.3227, 0.6407, 0.6609], ["Pb", "2i", 0.322, 0.6531, 0.1699], ["H", "2i", 0.1112, 0.1242, 0.4046], ["Cl", "2i", -0.0731, 0.012, 0.3122], ["Cl", "2i", 0.0741, 0.6789, 0.8987], ["Cl", "2i", 0.0886, 0.6733, 0.3998], ["Cl", "2i", 0.3786, 0.3085, 0.0325], ["Cl", "2i", 0.3843, 0.3137, 0.5423], ["Cl", "2i", 0.5971, 0.998, 0.778]], "relaxed_in": "r²SCAN+rVV10", "before_relaxation": {"source": "a calculated one from the Alexandria database", "space_group": "P-1", "cell": {"a": 7.579, "b": 8.941, "c": 9.327, "alpha": 105.17, "beta": 92.49, "gamma": 114.44}, "sites": [["Pb", "1a", 0, 0, 0], ["Pb", "2i", 0.3176, 0.6418, 0.6519], ["Pb", "2i", 0.3248, 0.6497, 0.1635], ["H", "2i", 0.1741, 0.133, 0.4089], ["Cl", "2i", 0.0011, 0.0155, 0.3201], ["Cl", "2i", 0.0926, 0.7004, 0.9403], ["Cl", "2i", 0.0995, 0.6537, 0.3997], ["Cl", "2i", 0.3901, 0.3016, 0.0727], ["Cl", "2i", 0.4036, 0.3171, 0.5595], ["Cl", "2i", 0.4907, 0.9981, 0.7457]]}}, "notes_on_the_results": {"notes": ["The crystal's relaxation moved far from the starting structure.", "Through its 8 Cl, Pb1 shares edges with 6 Pb, and corners with 4 Pb. Through its 7 Cl, Pb2 shares edges with 7 Pb, and corners with 2 Pb. Through its 7 Cl, Pb3 shares edges with 8 Pb, and corners with 2 Pb.", "No moments survive from a start with parallel spins.", "The band gap is indirect, from the zone-boundary point k = (−0.5, 0.5, 0.5) to the zone-boundary point k = (0.5, 0, 0). The least direct gap lies at a point near k = (−0.51, 0.2, 0.01). Here k is in the reciprocal axes of the conventional cell."], "on_the_method": {"known_error": "On compounds with a large volume per atom in our tests, it missed measured formation enthalpies by 0.06 eV per atom and volumes by 1.7% on average. Its competing phases and elements may have used any of our builds. Put on one zero, their energies agreed within 0.13 meV per atom in nine of ten, but about one magnetic run in fifty ended in another state."}}, "run_times": {"relaxation_and_ground_state": ["The learned potential PET-MAD, first guess at the structure, which DFT may not use (19 atoms): 11 s on 4 vCPUs (AMD EPYC).", "r²SCAN+rVV10 single point (19 atoms, 3×3×3 k-mesh, spin-polarised): 16 s on 16 vCPUs (Intel Xeon).", "r²SCAN+rVV10 single point (19 atoms, 18 k-points): 18 s on 4 vCPUs (Intel Xeon).", "r²SCAN+rVV10 relaxation, 3 runs (19 atoms): from 15 s (24 k-points, 2 steps) to 53 s (3×3×3 k-mesh, 13 steps) on 16 vCPUs (Intel Xeon), summing to 92 s.", "r²SCAN+rVV10 single point with band energies, 2 runs (19 atoms, 24 k-points): 25 s (bands at 94 k-points) and 27 s (bands at 59 k-points) on 16 vCPUs (Intel Xeon).", "r²SCAN+rVV10+SOC single point with band energies, 2 runs (19 atoms, 18 k-points): 28 s (bands at 14 k-points) and 41 s (with a search for the band edges over many further k-points) on 16 vCPUs (Intel Xeon).", "Together these used 63 vCPU-minutes."]}}